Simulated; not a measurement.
{"material": "amorphous Al₀.₆Zn₀.₄O₁.₃ on 4H-SiC", "family": "amorphous insulators on GaN and silicon carbide", "design": {"channel": "4H-SiC", "host": "Al", "guest": "Zn", "share": 0.4, "nitrogen": 0}, "what": "one cell of amorphous Al₀.₆Zn₀.₄O₁.₃", "formula": "Al34Zn23O74", "method": "Quenched from the melt with the learned potential PET-MAD, which also gave the vibrations, and relaxed with its cell in r²SCAN (our DFT code). The gap with vibrations is from one snapshot, so its difference from the gap at rest is noisy. A gap is at Γ. It passes over one filled level for every 20 anions, and up to as many empty ones that are spread over fewer than ten atoms. The optical permittivity is from r²SCAN in VASP.", "check_against_measurements": {"summary": "Barriers for holes were compared with 18 photoemission values from three groups, mostly of simple oxides on GaN. A change of insulator within one group's values was 0.63 eV off, against 1.03 eV for predicting no change, but among the metal oxides alone it was hardly better than predicting no change. Barriers for electrons failed the same check (1.6 eV off, no better than no change), and oxynitrides, the interface's own dipole and the other properties are unchecked.", "properties": {"barrier for holes": {"bar": "missed, with an error in a change of 0.63 eV, where 0.5 was allowed and predicting no change gives 1.03", "least_change_taken_as_resolved": "0.65 eV"}}, "failed": {"barrier for electrons": "an error in a change of 1.63 eV, against a bar of 0.50 and 1.60 for predicting no change"}}, "known_limit": "Against 12 measured cases on GaN and SiC, ten of this method's conduction edges were within about 0.8 eV, as often high as low. MgO's was about 3 eV too low, and that of an oxide of Al and Ti 1.5 eV too high. So a change in the barrier for electrons between insulators was no better than predicting none.", "caveats": ["By our own rule, a cell is partly crystallised if its cations' strongest Bragg peak is over half a perfect crystal's. Glassy ones have 0.15 to 0.4 of it, and some lie between.", "The hybrid's gaps of these glasses can miss those of real films by about 2 eV either way. Silica's is 9.9 eV against a measured 8.9 (Afanas'ev and Stesmans, 2000), and MgO's barriers on GaN are 2.3 eV for holes and 0.1 for electrons, against a measured 1.2 and 2.8 (Supardan and colleagues, 2019)."], "quench_ps": 14.7, "partly_crystallised": false, "density_g_cm3": 3.595, "optical_permittivity_zz": 2.894, "gap_ev": {"r2scan": 3.038, "hse06": 4.261, "dielectric_dependent_pbe0": 5.96, "dielectric_dependent_pbe0_with_vibrations": 5.715}, "cations": {"Al": {"anions_around": 4.147, "median_bond_angstrom": 1.77}, "Zn": {"anions_around": 3.739, "median_bond_angstrom": 1.971}}, "largest_force_left_ev_angstrom": 0.024, "structure_from_learned_potential": {"lattice_angstrom": [[11.872, 0.0, 0.0], [0.0, 11.872, 0.0], [0.0, 0.0, 11.872]], "sites_fractional": [["O", 0.2399, 0.5139, 0.2942], ["Zn", 0.4429, 0.0226, 0.8166], ["O", 0.916, 0.7314, 0.6438], ["O", 0.2016, 0.141, 0.7902], ["Zn", 0.3541, 0.7766, 0.2252], ["O", 0.0698, 0.7782, 0.4876], ["Al", 0.966, 0.9764, 0.2044], ["O", 0.1826, 0.1711, 0.037], ["Al", 0.0834, 0.1012, 0.3919], ["O", 0.3344, 0.1998, 0.6255], ["O", 0.9988, 0.5373, 0.2713], ["Zn", 0.3154, 0.4782, 0.1442], ["O", 0.0815, 0.9898, 0.9203], ["O", 0.5906, 0.3026, 0.2096], ["Al", 0.8117, 0.0579, 0.3944], ["Zn", 0.5828, 0.1791, 0.109], ["O", 0.5632, 0.9189, 0.8401], ["O", 0.4647, 0.702, 0.3185], ["O", 0.3375, 0.3262, 0.21], ["Al", 0.586, 0.851, 0.9707], ["O", 0.4332, 0.1296, 0.1142], ["Al", 0.2969, 0.4625, 0.8644], ["O", 0.966, 0.1133, 0.1317], ["Zn", 0.1555, 0.8431, 0.3571], ["O", 0.5554, 0.3846, 0.6743], ["O", 0.8456, 0.5578, 0.0956], ["Zn", 0.2512, 0.5895, 0.6318], ["Zn", 0.5405, 0.5626, 0.2698], ["Al", 0.4967, 0.5903, 0.0076], ["O", 0.4671, 0.4439, 0.3544], ["O", 0.2044, 0.7978, 0.0014], ["Al", 0.4002, 0.9188, 0.5438], ["O", 0.1231, 0.968, 0.6619], ["Al", 0.7249, 0.1111, 0.6244], ["Al", 0.4666, 0.6808, 0.4623], ["Zn", 0.8824, 0.5259, 0.9306], ["O", 0.8711, 0.9092, 0.7707], ["O", 0.7566, 0.2868, 0.8462], ["Al", 0.87, 0.2855, 0.7552], ["Al", 0.0889, 0.2009, 0.1473], ["O", 0.3737, 0.6309, 0.0892], ["Zn", 0.7195, 0.3105, 0.3039], ["Al", 0.7404, 0.643, 0.4333], ["Al", 0.4888, 0.4952, 0.7469], ["O", 0.566, 0.6198, 0.7267], ["Zn", 0.1204, 0.4114, 0.001], ["O", 0.7642, 0.7884, 0.4346], ["O", 0.4721, 0.79, 0.5658], ["O", 0.6956, 0.1375, 0.006], ["Al", 0.9431, 0.4467, 0.1486], ["O", 0.9937, 0.3868, 0.4645], ["O", 0.1652, 0.3811, 0.8456], ["O", 0.834, 0.9722, 0.2737], ["O", 0.7322, 0.7546, 0.153], ["Al", 0.715, 0.9222, 0.8008], ["O", 0.9323, 0.4102, 0.7102], ["Al", 0.1632, 0.8456, 0.5858], ["Zn", 0.8418, 0.1511, 0.0473], ["Al", 0.4629, 0.3111, 0.2843], ["Zn", 0.6714, 0.3657, 0.5737], ["Al", 0.3326, 0.4827, 0.4067], ["Al", 0.7249, 0.606, 0.1589], ["Al", 0.2327, 0.262, 0.5437], ["O", 0.9751, 0.8716, 0.098], ["O", 0.3313, 0.0096, 0.9457], ["Zn", 0.889, 0.2675, 0.4898], ["Al", 0.2397, 0.0728, 0.6545], ["O", 0.0757, 0.3484, 0.1603], ["O", 0.1444, 0.5676, 0.0941], ["O", 0.128, 0.3145, 0.6343], ["O", 0.2995, 0.3962, 0.0036], ["Zn", 0.4776, 0.2367, 0.6862], ["Al", 0.3955, 0.9881, 0.0797], ["O", 0.3421, 0.4819, 0.7193], ["O", 0.5669, 0.7058, 0.9509], ["O", 0.4523, 0.189, 0.3654], ["Zn", 0.1772, 0.7314, 0.8236], ["Al", 0.2389, 0.6589, 0.0258], ["Al", 0.9919, 0.6626, 0.5388], ["Zn", 0.7535, 0.8323, 0.2854], ["O", 0.7633, 0.3818, 0.4476], ["O", 0.9552, 0.4061, 0.9989], ["O", 0.4639, 0.4966, 0.8955], ["O", 0.5923, 0.5505, 0.1146], ["Zn", 0.3844, 0.0471, 0.3116], ["O", 0.0889, 0.5602, 0.5881], ["O", 0.6909, 0.1399, 0.3672], ["Al", 0.0727, 0.8584, 0.9839], ["O", 0.8791, 0.59, 0.463], ["Al", 0.59, 0.7281, 0.632], ["O", 0.1439, 0.1807, 0.2836], ["O", 0.7079, 0.5798, 0.3048], ["Zn", 0.3311, 0.2471, 0.0629], ["O", 0.5176, 0.1751, 0.8332], ["O", 0.1914, 0.7325, 0.2501], ["O", 0.3281, 0.9414, 0.2081], ["Zn", 0.0018, 0.0171, 0.7729], ["O", 0.7344, 0.8708, 0.9431], ["Al", 0.1299, 0.5987, 0.2396], ["O", 0.9829, 0.1915, 0.7905], ["O", 0.2618, 0.3609, 0.4447], ["Al", 0.9085, 0.763, 0.7862], ["O", 0.5942, 0.1641, 0.5764], ["O", 0.61, 0.6395, 0.5087], ["Al", 0.201, 0.0749, 0.9246], ["Zn", 0.8173, 0.8526, 0.5791], ["O", 0.3562, 0.5913, 0.5008], ["O", 0.1734, 0.1268, 0.5086], ["O", 0.9381, 0.1349, 0.4111], ["O", 0.3625, 0.9855, 0.6707], ["O", 0.2443, 0.6002, 0.8914], ["O", 0.6926, 0.8133, 0.6909], ["O", 0.7824, 0.0081, 0.5334], ["O", 0.4819, 0.9914, 0.443], ["Al", 0.6627, 0.1765, 0.8615], ["Al", 0.9027, 0.4657, 0.3739], ["O", 0.7152, 0.0691, 0.7653], ["Al", 0.5595, 0.119, 0.4403], ["Al", 0.1148, 0.2643, 0.7747], ["O", 0.2202, 0.7444, 0.6753], ["Al", 0.0323, 0.4253, 0.6045], ["O", 0.0669, 0.9734, 0.3129], ["O", 0.5114, 0.9022, 0.0807], ["O", 0.828, 0.6564, 0.8579], ["Zn", 0.8367, 0.8042, 0.0429], ["O", 0.8089, 0.2323, 0.6261], ["O", 0.0236, 0.7651, 0.8778], ["Zn", 0.1855, 0.3419, 0.2953], ["O", 0.267, 0.8874, 0.4829], ["Zn", 0.6728, 0.6646, 0.8388], ["O", 0.8596, 0.377, 0.2537]]}, "structure_after_r2scan": {"lattice_angstrom": [[11.657, -0.081, -0.113], [-0.081, 11.952, -0.14], [-0.113, -0.14, 11.956]], "sites_fractional": [["O", 0.2394, 0.5141, 0.2973], ["Zn", 0.4435, 0.0229, 0.8154], ["O", 0.9102, 0.7253, 0.6479], ["O", 0.2042, 0.1414, 0.7899], ["Zn", 0.3497, 0.7775, 0.2271], ["O", 0.065, 0.7768, 0.4949], ["Al", 0.9653, 0.9686, 0.2037], ["O", 0.1812, 0.1732, 0.0338], ["Al", 0.0846, 0.0993, 0.389], ["O", 0.3344, 0.2033, 0.6276], ["O", 0.9965, 0.5333, 0.2721], ["Zn", 0.3152, 0.4811, 0.1479], ["O", 0.0813, 0.9895, 0.9196], ["O", 0.587, 0.2983, 0.2078], ["Al", 0.8102, 0.0536, 0.3933], ["Zn", 0.5802, 0.1748, 0.1048], ["O", 0.5634, 0.9188, 0.8388], ["O", 0.4623, 0.7013, 0.3181], ["O", 0.3322, 0.3291, 0.2099], ["Al", 0.5897, 0.8589, 0.9705], ["O", 0.4256, 0.1326, 0.1155], ["Al", 0.2986, 0.4664, 0.8648], ["O", 0.9678, 0.103, 0.133], ["Zn", 0.1478, 0.838, 0.364], ["O", 0.5579, 0.3872, 0.6743], ["O", 0.843, 0.5506, 0.0962], ["Zn", 0.2543, 0.5933, 0.6331], ["Zn", 0.5368, 0.5606, 0.2693], ["Al", 0.4943, 0.5964, 0.009], ["O", 0.4684, 0.4427, 0.3554], ["O", 0.2074, 0.7985, 0.0062], ["Al", 0.4014, 0.9211, 0.5409], ["O", 0.1239, 0.9702, 0.6613], ["Al", 0.7264, 0.1105, 0.6237], ["Al", 0.4661, 0.684, 0.4605], ["Zn", 0.883, 0.529, 0.935], ["O", 0.8743, 0.9109, 0.7692], ["O", 0.7542, 0.2912, 0.8406], ["Al", 0.871, 0.2892, 0.7551], ["Al", 0.0896, 0.1969, 0.1465], ["O", 0.3717, 0.6348, 0.092], ["Zn", 0.7176, 0.3041, 0.3037], ["Al", 0.7415, 0.6439, 0.4334], ["Al", 0.4896, 0.4971, 0.7455], ["O", 0.5648, 0.6235, 0.7263], ["Zn", 0.1218, 0.406, 0.0005], ["O", 0.7715, 0.7876, 0.4323], ["O", 0.474, 0.7943, 0.5635], ["O", 0.695, 0.1381, 0.0018], ["Al", 0.9406, 0.4408, 0.1478], ["O", 0.9949, 0.3864, 0.4641], ["O", 0.1681, 0.3804, 0.8456], ["O", 0.832, 0.9682, 0.2721], ["O", 0.7362, 0.7488, 0.1487], ["Al", 0.7168, 0.9255, 0.8009], ["O", 0.9318, 0.413, 0.7093], ["Al", 0.1646, 0.8462, 0.59], ["Zn", 0.8393, 0.1301, 0.052], ["Al", 0.4601, 0.3095, 0.2836], ["Zn", 0.6763, 0.3601, 0.5768], ["Al", 0.3333, 0.4815, 0.409], ["Al", 0.7241, 0.6026, 0.1596], ["Al", 0.233, 0.2627, 0.5432], ["O", 0.9754, 0.8666, 0.0948], ["O", 0.3315, 0.0077, 0.9426], ["Zn", 0.8895, 0.2655, 0.4877], ["Al", 0.2416, 0.0757, 0.6524], ["O", 0.0722, 0.343, 0.1597], ["O", 0.1431, 0.5655, 0.097], ["O", 0.1273, 0.3135, 0.6338], ["O", 0.3045, 0.4017, 0.0043], ["Zn", 0.4809, 0.239, 0.688], ["Al", 0.3953, 0.99, 0.0775], ["O", 0.3399, 0.4841, 0.7193], ["O", 0.5654, 0.713, 0.9562], ["O", 0.4486, 0.1904, 0.3653], ["Zn", 0.1859, 0.7341, 0.8254], ["Al", 0.2341, 0.6588, 0.0287], ["Al", 0.99, 0.66, 0.5444], ["Zn", 0.7552, 0.8255, 0.283], ["O", 0.7621, 0.3778, 0.4471], ["O", 0.9562, 0.4074, 0.9962], ["O", 0.465, 0.5031, 0.8934], ["O", 0.5875, 0.5498, 0.1147], ["Zn", 0.3806, 0.0492, 0.3067], ["O", 0.0897, 0.5605, 0.5918], ["O", 0.6892, 0.1365, 0.3668], ["Al", 0.0751, 0.8602, 0.9834], ["O", 0.8785, 0.5861, 0.4642], ["Al", 0.5896, 0.7293, 0.6328], ["O", 0.1457, 0.1774, 0.2824], ["O", 0.7071, 0.5811, 0.3042], ["Zn", 0.3311, 0.2533, 0.0615], ["O", 0.5165, 0.1757, 0.8329], ["O", 0.1871, 0.7313, 0.2547], ["O", 0.33, 0.9391, 0.2024], ["Zn", 0.0034, 0.0207, 0.7708], ["O", 0.74, 0.878, 0.9431], ["Al", 0.1281, 0.5966, 0.2419], ["O", 0.9836, 0.1937, 0.788], ["O", 0.261, 0.3609, 0.4464], ["Al", 0.9082, 0.7656, 0.7874], ["O", 0.5943, 0.1647, 0.576], ["O", 0.6107, 0.6434, 0.5084], ["Al", 0.2018, 0.0763, 0.9222], ["Zn", 0.8196, 0.8538, 0.5801], ["O", 0.358, 0.5924, 0.5022], ["O", 0.1745, 0.1259, 0.5074], ["O", 0.9383, 0.1328, 0.4098], ["O", 0.3657, 0.9898, 0.6668], ["O", 0.2418, 0.6012, 0.894], ["O", 0.6945, 0.8153, 0.6923], ["O", 0.7824, 0.0073, 0.5322], ["O", 0.4785, 0.9928, 0.439], ["Al", 0.6643, 0.1788, 0.8597], ["Al", 0.9011, 0.4621, 0.3737], ["O", 0.7167, 0.0704, 0.7635], ["Al", 0.5571, 0.1202, 0.4394], ["Al", 0.1185, 0.2638, 0.7724], ["O", 0.2261, 0.7484, 0.6782], ["Al", 0.0331, 0.4254, 0.6053], ["O", 0.0673, 0.9692, 0.3137], ["O", 0.5233, 0.9215, 0.0789], ["O", 0.8285, 0.6663, 0.8732], ["Zn", 0.8371, 0.7883, 0.0325], ["O", 0.8101, 0.2334, 0.6242], ["O", 0.0292, 0.7662, 0.8743], ["Zn", 0.1804, 0.3421, 0.2972], ["O", 0.2647, 0.8846, 0.4843], ["Zn", 0.6696, 0.6697, 0.8427], ["O", 0.8565, 0.3735, 0.2523]]}, "run_times": ["r²SCAN and HSE06 on the channel's crystal in our DFT code (8 atoms): 8 s on 16 vCPUs (Intel Xeon).", "melt, quench and vibrations of the glass with PET-MAD, 6 runs (131 atoms): 1,614 to 3,721 s each on 4 vCPUs (AMD EPYC, Intel Xeon).", "r²SCAN relaxation of the glass in our DFT code, 6 runs (131 atoms): 210 to 598 s each on 16 vCPUs (AMD EPYC, Intel Xeon).", "levels of the glass in our DFT code, once with HSE06 and twice with dielectric-dependent PBE0, 6 runs (131 atoms): 362 to 764 s each on 16 vCPUs (AMD EPYC, Intel Xeon).", "melt and quench of the insulator on the channel with PET-MAD, 10 runs (302 atoms): 1,269 to 4,414 s each on 16 vCPUs (AMD EPYC).", "r²SCAN relaxation of the stack in our DFT code, 10 runs (398 atoms): 217 to 685 s each on 16 vCPUs (Intel Xeon)."]}